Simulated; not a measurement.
{"formula": "Cs3Th2PuSe6", "space_group": "C2/m", "property": "electric field gradients and quadrupole couplings", "method": {"name": "r²SCAN+rVV10", "program": "dft", "known_error": "In our tests on 74 crystals, none a known magnet or with a U, 83 quadrupole couplings lay typically 10% from the measured ones, but small ones can be far off, and in four salts with nearly degenerate d orbitals Fe's Mössbauer splittings were mostly 1.6 to 3 times too large."}, "notes": ["The gradients are for atoms at rest. Vzz is the tensor's principal value of largest size. A coupling is the size of eQVzz/h, for the isotope's tabulated quadrupole moment Q (Stone, IAEA, INDC(NDS)-0833, 2021). A site's number counts its element's sites in the structure's order.", "Spin–orbit coupling is left out, which can move the gradients at and beside Th and Pu. In our tests it moved some heavy elements' by next to nothing, and Bi's in Bi₂Se₃ by over half.", "We haven't compared a gradient at Th with measurement, so the known error doesn't cover it.", "The gradients are those of the magnetic state, whose order, uneven filling of the orbitals or slight distortion can give a site a gradient or an asymmetry that the structure's symmetry forbids. Where it makes a site's atoms differ, the largest is given. An NQR line leaves out the hyperfine field of that order, which would split it.", "The remaining notes are on the crystal's structure and ground state.", "A partly filled 5f shell has several states in r²SCAN, and a calculation can end in one that is up to 0.1 eV per atom above the lowest, with another gap and another ranking of the magnetic orders. In our tests, r²SCAN's volumes for metals with moments on plutonium ran from 6% too small to 10% too large.", "The ground state's moments on plutonium are the spins alone, without the orbital moments that spin–orbit coupling brings. The real moments on plutonium, and their order, may be quite different, and in many such metals they vanish.", "DFT can miss strong correlation in the 5f bands of plutonium, so the real states at the Fermi level may be quite different.", "r²SCAN+rVV10 can give a metal moments that are too large, or that the real one lacks, and can choose the wrong order."], "caution": "Some of these results are doubtful; see the notes after them.", "values": {"sites": {"Cs1": {"Vzz_1e21_V_per_m2": -12.9, "asymmetry": 0.01, "Vzz_axis": "at 40° to its shortest bond (to Se)", "isotope": "133Cs", "quadrupole_coupling_size_MHz": 1.07, "highest_NQR_line_MHz": 0.229}, "Cs2": {"Vzz_1e21_V_per_m2": -12.8, "asymmetry": 0.0, "Vzz_axis": "at 43° to its shortest bond (to Se)", "isotope": "133Cs", "quadrupole_coupling_size_MHz": 1.06, "highest_NQR_line_MHz": 0.228}, "Th": {"Vzz_1e21_V_per_m2": 6.84, "asymmetry": 0.01, "isotope": "229Th", "quadrupole_coupling_size_MHz": 515, "highest_NQR_line_MHz": 154}, "Pu": {"Vzz_1e21_V_per_m2": null}, "Se1": {"Vzz_1e21_V_per_m2": 0.45, "asymmetry": 0.62}, "Se2": {"Vzz_1e21_V_per_m2": 0.47, "asymmetry": 0.88}}}, "structure": {"cell": {"a": 7.47, "b": 12.933, "c": 8.738, "beta": 106.54}, "sites": [["Cs", "2a", 0, 0, 0], ["Cs", "4g", 0, 0.3349, 0], ["Th", "4h", 0, 0.1669, 0.5], ["Pu", "2d", 0, 0.5, 0.5], ["Se", "4i", 0.2255, 0, 0.6932], ["Se", "8j", 0.2342, 0.3307, 0.694]], "relaxed_in": "r²SCAN+rVV10", "starting_structure": "a calculated one from the Alexandria database"}, "ground_state": {"method": "r²SCAN+rVV10", "program": "dft", "energy_above_hull_meV_per_atom": 12, "magnetic_order": "ferromagnetic"}, "notes_on_the_results": {"notes": ["In 10²¹ V/m², Vzz comes out as +13.8 (asymmetry 0.02) at Pu. That isn't given as a value, since the f shell may be partly filled, and this calculation can't be relied on for which of its orbitals are filled.", "At Th, Se1 and Se2, a coarser mesh of k-points may change the gradient by up to a quarter, or by 0.04 × 10²¹ V/m² where it is small.", "Where the asymmetry is near 1, Vzz's sign and axis say little.", "The remaining notes are on the crystal's structure and ground state.", "Spin–orbit coupling takes the ground state's density of states at the Fermi level from 0.39 to 0.53 per eV per atom."]}, "run_times": {"this_property": ["r²SCAN+rVV10 single point with electric field gradients, 2 runs (12 atoms, spin-polarised): 3.3 min (245 k-points) and 5.8 min (480 k-points) on 16 vCPUs (Intel Xeon)."]}}